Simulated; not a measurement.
{"film": "amorphous InGaZnO₄ (cooled at 3 K/ps)", "defect": "an oxygen vacancy", "method": "Plane-wave PAW DFT in VASP 6.6.1, with the potentials In_d, Ga_d_GW, Zn, O and H, at 450 eV, in a periodic amorphous cell of about 72 metal atoms, made self-consistent at the one k-point (¼, ¼, ¼). Each run begins with a rough one in PBEsol, which in a charged cell gives a BRMIX warning, as it starts from neutral atoms. Every run is a single point at a structure that r²SCAN relaxed in our DFT code, in a cell that a learned potential had quenched. A defect's structure is a minimum from a search about one site. It needn't be the lowest there, nor its charge the stable one. The cell has one defect for about 100 O, and a uniform background cancels any charge. Its O are matched to the perfect film's by the least movement, which also names any vacant site, and a distance from the defect is from the nearest of that site and its H. r²SCAN and LAK are meta-GGAs, and HSE06 is a screened hybrid. A shift is a core electron's binding energy, as XPS sees it, less its element's mean in the perfect cell. An initial-state shift has no hole, and is that of the depth of r²SCAN's 1s level, for the metals too. A shift with the hole comes from the cost in total energy of taking an electron from one atom's O 1s, In 3d, Ga 2p or Zn 2p shell and out of the cell, while the valence electrons relax, without spin, and the atoms and the other core electrons are held. That cost less the 1s level's depth is set against its mean over eight O, or two atoms of that metal, drawn at random from the perfect cell, and the difference is added to the initial-state shift. A defect's cell is aligned with the perfect one on the levels of the half of the atoms that lie furthest from the defect. The atoms described are any hydroxyl's O, the nearest metal to any H on metal and, where electrons are trapped, the nearby metal or pair of metals whose spheres gain most s electrons in r²SCAN. Beside an H, those must also match the metals that hold the electrons in our DFT code. If that leaves no O or no metal, the most changed one is added, which is that within 4 Å whose 1s level the defect moves most, up or down. In, Ga and Zn count as bonded to O within 2.65, 2.35 and 2.5 Å, and to H within 2.45, 2.2 and 2.25, and H to O within 1.3.", "film's_making": "The film is modelled by 8 cubic, periodic and stoichiometric cells of 168 atoms, with no surface and no hydrogen of their own. A learned potential cooled each from a melt, at 3 K/ps from 1,900 to 700 K, at no pressure. r²SCAN relaxed the cells to zero pressure, though a cube keeps a shear stress of about 1 GPa, and aged them: it put a vacancy (neutral, and +2) or a proton at each O, or a hydride beside each metal atom, relaxed, undid that and relaxed again, and kept any form that was over 0.04 eV lower with no O–O or metal–metal bond. A wider search can still find lower ones. A sputtered or ALD film isn't made so, and its structure may differ.", "known_errors": "An initial-state shift can have the wrong sign beside a defect: in our first 450 or so defects, r²SCAN's hole added 0.4 to 1.0 eV at a hydroxyl, and took 0.3 to 1.0 eV from a metal with trapped electrons, 0.2 ± 0.1 from a hydride's metal and 0.1 ± 0.2 from an O beside a vacancy. Beside a charged defect that was alone, with no free carriers, the shifts would be roughly 0.2 eV higher for each positive charge and lower for each negative one, which can be 100% of them, and that isn't added. The few drawn atoms leave the zero of the shifts with a hole unsure by about 0.04 eV, or 8% of a shift of 0.5 eV. In five defects' cells, a cutoff of 600 eV or four k-points moved r²SCAN's shifts by at most 0.01 eV, or 2% of their mean size. Between gases, such shifts were within about 5% of those of PySCF with all electrons, though each metal had only two or three gases. No larger cell was tried, and no second code has repeated a film.", "lab_check": "Against hydroxyls' measured O 1s shifts in eight crystalline hydroxides and oxyhydroxides, r²SCAN's were 14% (0.16 eV) off on average, mostly too small, which passes our bar of 25%. LAK's and HSE06's were 12% off. In amorphous InGaZnO₄, ZnGa₂O₄ and ZnAl₂O₄, seven separations of O 1s from a metal's line, less the same in that metal's own oxide, were 92% (0.23 eV) off in r²SCAN, which misses that bar, though the sources themselves scatter by 0.1 to 0.3 eV. The shifts of metal–metal bonds in GaSe and InSe had the right sign and were 33% too small, but are too few for a test. No shift at a vacancy or a hydride was checked.", "series": "XPS shifts: oxygen vacancies in amorphous InGaZnO₄ (cooled at 3 K/ps)", "cell": {"name": "cell 6, site 91", "atoms_with_no_defect": "In24 Ga24 Zn24 O96", "side_Å": 12.9, "film's_density_g/cm³": 5.88}, "charge": "+2", "metals_about_the_vacant_site_in_the_perfect_film": "In2GaZn", "atoms_within_4_Å_of_the_defect_or_described_below,_by_their_numbers_in_this_cell,_xyz_in_Å": "the vacant site: 0.00 0.00 0.00; O 103: -0.57 -1.32 -1.49; Zn 53: -1.86 -1.29 0.03; Ga 24: 1.53 1.70 0.42; In 0: 1.29 -0.64 -1.88; In 8: -0.32 -0.22 2.36; O 130: -2.21 0.12 1.31; O 91: 0.18 2.53 -0.53; O 110: 0.49 1.63 2.00; O 100: 2.54 0.54 -0.58; O 142: 1.69 -1.06 2.01; O 101: -0.74 -2.21 1.74; O 92: 2.36 -2.12 -1.01; O 135: 1.69 1.02 -3.04; Zn 71: 0.73 2.76 -2.35; Zn 50: 1.15 -2.99 1.87; In 6: 3.52 -1.15 0.41; Zn 69: -3.52 1.33 0.48; O 157: -2.43 -3.03 -0.65; In 7: -0.77 -3.39 -1.88", "atoms": [{"line": "O 1s of atom 100", "is": "the most changed O within 4 Å", "neighbours_(and_how_many_O_each_metal_has)": "Ga at 1.84 Å (4 O), In at 2.16 Å (4 O), In at 2.19 Å (6 O), In at 2.44 Å (6 O)", "from_the_defect_Å": 2.66, "in_the_perfect_film": "Ga at 1.96 Å (5 O), In at 2.16 Å (6 O), In at 2.21 Å (6 O), In at 2.26 Å (5 O)", "moved_from_there_Å": 0.2, "initial-state_shift_in_r²SCAN_eV": 0.4, "of_which_the_change_from_the_perfect_film_eV": 0.61, "shift_with_the_hole_eV": {"r²SCAN": 0.36, "LAK": 0.38, "HSE06": 0.41}}, {"line": "In 3d of atom 0", "is": "the most changed metal within 4 Å", "neighbours": "O at 2.02, 2.02, 2.07 and 2.16 Å; nearest metal Ga at 2.99 Å", "from_the_defect_Å": 2.36, "in_the_perfect_film": "O at 2.04, 2.06, 2.09, 2.10 and 2.26 Å; nearest metal Ga at 2.95 Å", "moved_from_there_Å": 0.29, "initial-state_shift_in_r²SCAN_eV": 0.28, "of_which_the_change_from_the_perfect_film_eV": 0.8, "shift_with_the_hole_eV": {"r²SCAN": 0.27, "LAK": 0.28, "HSE06": 0.31}}], "other_atoms_within_4_Å": {"columns": "the atom (and its neighbours), its distance from the defect in Å, its initial-state shift in r²SCAN, and the change in that from the perfect film, in eV", "rows": ["O 103 (In2Zn, was In3) 2.07 0.07 0.36", "Zn 53 (4 O) 2.27 0.25 0.00", "Ga 24 (4 O, was 5 O) 2.32 0.14 0.25", "In 8 (5 O, was 6 O) 2.40 -0.13 0.15", "O 130 (InZn3) 2.57 0.21 0.46", "O 91 (InGaZn) 2.59 0.30 0.39", "O 110 (In2Ga, was In3Ga) 2.63 0.17 0.11", "O 142 (In3Zn) 2.83 -0.14 0.28", "O 101 (InGaZn2) 2.91 0.12 0.21", "O 92 (In2Zn) 3.33 -0.38 0.17", "O 135 (In2GaZn) 3.62 0.38 0.23", "Zn 71 (4 O) 3.70 0.12 0.04", "Zn 50 (5 O) 3.71 -0.31 0.23", "In 6 (6 O) 3.73 -0.28 0.00", "Zn 69 (5 O) 3.79 0.28 0.12", "O 157 (In2Zn2) 3.94 -0.02 -0.10", "In 7 (5 O) 3.95 0.55 0.15"]}, "initial-state_shifts_in_r²SCAN_of_the_cell's_95_O": {"mean_change_from_the_perfect_film_of_the_10_within_4_Å_eV": 0.27, "greatest_eV": {"here": 1.27, "at_the_same_sites_in_the_perfect_film": 0.91}, "number_over_+0.8_eV": {"here": 3, "at_the_same_sites_in_the_perfect_film": 2}}, "rough_addition_to_the_shifts_beside_the_defect_if_it_were_alone,_with_no_background_or_free_carriers,_as_a_point_charge_in_the_film's_calculated_static_permittivity_eV": 0.4, "mean_seconds_for_one_hole_on_16_vCPUs,_with_the_last_two_starting_from_r²SCAN's_orbitals": {"the start in PBEsol": 262, "r²SCAN": 446, "LAK": 577, "HSE06": 2756}, "run_times": ["r²SCAN ground state, with core levels and field gradients, in VASP, 2 runs (167 to 168 atoms): 732 to 799 s each on 16 vCPUs (AMD EPYC).", "single points with a core hole in r²SCAN, then LAK, then HSE06, in VASP, 2 runs (167 atoms): 3,914 to 4,174 s each on 16 vCPUs (AMD EPYC).", "LAK ground state, with core levels and field gradients, in VASP (167 atoms): 589 s on 16 vCPUs (AMD EPYC).", "HSE06 ground state, with core levels and field gradients, in VASP (167 atoms): 3,702 s on 16 vCPUs (AMD EPYC)."]}